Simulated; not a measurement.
{"formula": "LiUNbO6", "space_group": "P2_1/c", "property": "spin–orbit splittings at the band edges", "method": {"name": "r²SCAN with spin–orbit coupling", "program": "dft", "known_error": "In our tests on 11 semiconductors with no atom heavier than tellurium, r²SCAN's split-off energies were typically 5% under the measured ones (in Carrier and Wei, arXiv:cond-mat/0403409), while its gaps are usually too narrow, and its spin splittings have had only one test against measurement (Sakano et al., arXiv:1205.3005)."}, "notes": ["The bands, and so the gap, were made self-consistent with spin–orbit coupling, with no atom moved.", "The crystal has an inversion, which with time reversal keeps every level twofold, so no band's spins are split.", "Coordinates of k are in the reciprocal axes of the conventional cell.", "The remaining notes are on the crystal's structure and ground state.", "Where empty 5f levels set the gap, that in r²SCAN can be far narrower than a hybrid functional's, and we haven't tested it against measurement.", "With spin–orbit coupling a gap in r²SCAN is usually too narrow, so it needn't be nearer the real one than the gap without."], "caution": "The crystal's structure or ground state is in some doubt; see the notes after the results.", "structure": {"cell": {"a": 10.244, "b": 6.439, "c": 7.551, "beta": 100.81}, "sites": [["Li", "4e", 0.0014, 0.0001, 0.3184], ["U", "4e", 0.307, 0.1987, 0.5786], ["Nb", "4e", 0.2748, 0.7493, 0.8192], ["O", "4e", 0.0975, 0.7483, 0.275], ["O", "4e", 0.1251, 0.161, 0.5332], ["O", "4e", 0.296, 0.0527, 0.2855], ["O", "4e", 0.3035, 0.0477, 0.868], ["O", "4e", 0.3107, 0.6745, 0.0788], ["O", "4e", 0.4875, 0.2176, 0.6249]], "relaxed_in": "r²SCAN", "starting_structure": "a calculated one from the Materials Project"}, "values": {"r²SCAN_gap_without_the_coupling_eV": 2.26, "r²SCAN_gap_with_the_coupling_eV": 1.96, "valence_top_at": "near k = (0.46, 0, 0)", "conduction_bottom_at": "Γ", "valence_spin_splitting_meV": 0, "valence_spin_splitting_coefficient_α_eV_Å": 0, "conduction_spin_splitting_meV": 0, "conduction_spin_splitting_coefficient_α_eV_Å": 0}, "ground_state": {"method": "r²SCAN", "program": "dft", "energy_above_hull_meV_per_atom": 0, "magnetic_order": "none"}, "notes_on_the_results": {"notes": ["Without the coupling, neither edge is a threefold level that lies clear of the other bands, so no split-off energy is given.", "The remaining notes are on the crystal's structure and ground state.", "The ground state's band edges weren't searched for again with spin–orbit coupling, so its gap with that may be too wide."]}, "run_times": {"this_property": ["r²SCAN+SOC single point with band energies (36 atoms, 18 k-points, with a search for the band edges over many further k-points): 31 s on 16 vCPUs (AMD EPYC)."]}}